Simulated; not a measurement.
{"formula": "Bi2Se3", "space_group": "R-3m", "property": "a dopant's or impurity's charge states, levels and formation energy", "of": {"defect": "Ba on Bi's site"}, "series": ["Guests on Bi's site in Bi2Se3 (R-3m)", "Ba on Bi's site in different crystals"], "results": {"r²SCAN+rVV10": {"method": {"name": "r²SCAN+rVV10 supercell at one k-point, searched from several starting structures in PBEsol, corrected for its size, and set against HSE06's band edges, with the energies of the states that are stable or nearly so from a larger supercell of 95 atoms at four k-points", "program": "VASP 6.6.1 for the supercells and the alignment of the band edges, and our DFT code for the host's permittivities, gap in HSE06 and competing phases, with our own scripts for the search, the relaxations and the size correction", "known_error": "As it's run here, 23 levels of single acceptors were 0.20 eV from measured ones on average, or 48% of their mean depth, and mostly too deep. It gave no value for 1 more, which may be the harder ones. For impurities of all sorts it missed our pass mark in Ge, since it lacked over a fifth of the levels and it often mistook the change from one guest to another: 29 levels were 24% of the gap off on average, and mostly too high. The tests of the method as it's run here weren't blind: the calculation, and our rules for which values count, were refined after results on those cases had been seen, though nothing was fitted to them. With earlier builds and no larger supercell, a blind test missed our pass mark on 15 acceptors, whose depths were 0.20 eV from measured ones on average (75% of the mean depth), and mostly too large. Formation energies were checked only for 8 interstitial 3d metals in Si, and were 0.43 eV (16%) from measured ones on average, and mostly too low.", "formation_energies": "They are VASP's, all lowered by 0.03 eV, which is our DFT code's difference from it on single points at a charge of −1, each with its own elements. That is because VASP's PAW files here are lighter."}, "values": {"host_band_gap_in_HSE06_eV": 0.81, "stable_charges": [0, -1], "transition_levels": [{"charges": "0/-1", "rests_on": "a hydrogen-like model with r²SCAN's band mass", "above_valence_band_eV": 0.0, "below_conduction_band_eV": 0.81, "kind": "shallow acceptor"}], "formation_energy_with_fermi_level_at_valence_band_top_eV": {"+1": 1.42, "0": 1.35, "-1": 1.35}, "formation_energy_with_fermi_level_in_mid_gap_eV": 0.94, "growth_for_these_energies": {"favours_the_defect": "most", "chemical_potentials_from_elements_at_0_K_eV": {"Ba": -5.07, "Bi": -1.09}, "in_equilibrium_with": ["elemental Se", "solid BaBi₂Se₄ (structure by analogy)"]}}, "bader_charges": {"method": "Bader's partition of r²SCAN+rVV10's density in our DFT code, on VASP's structures and spins, in units of e. They are usually much smaller than formal charges.", "by_the_cell's_charge": {"−1": {"guest": 1.4, "atom_that_it_replaces": 1.11, "nearest_neighbours": [{"element": "Se", "count": 6, "mean_charge": -0.88, "in_the_perfect_crystal": -0.78}]}}}, "second_code": {"method": "Our DFT code repeated the stable states in r²SCAN+rVV10 as single points on VASP's structures and spins, with its own PAW files and its own energies of the elements. It then searched each for a lower electronic state, with the spin free and the atoms held. The structures, the band edges, any change in a larger supercell and any hydrogen-like estimate are taken from the first calculation, so those aren't checked.", "formation_energy_from_the_elements_in_mid_gap": {"VASP_eV": -3.0, "dft_eV": -3.03, "difference_as_percent": -1.1}, "search_by_charge": {"−1": "It found no state more than 0.05 eV lower."}}}, "HSE06": {"method": {"name": "HSE06 supercell at one k-point, with the atoms relaxed from where r²SCAN+rVV10 left them after a search in PBEsol, and corrected for its size, with r²SCAN+rVV10's changes of energy in a larger supercell of 95 atoms at four k-points", "program": "Our DFT code, after the semilocal runs in VASP 6.6.1, with our own scripts for the search, the relaxations and the size correction", "known_error": "As it's run here, 22 levels of single acceptors were 0.12 eV from measured ones on average, or 29% of their mean depth. It gave no value for 2 more, which may be the harder ones. For impurities of all sorts it missed our pass mark in Ge, since it lacked over a fifth of the levels and it often mistook the change from one guest to another: 30 levels were 24% of the gap off on average, and mostly too high. The tests of the method as it's run here weren't blind: the calculation, and our rules for which values count, were refined after results on those cases had been seen, though nothing was fitted to them."}, "values": {"host_band_gap_eV": 0.84, "stable_charges": [1, -1], "further_charges_may_be_stable": true, "transition_levels": [{"charges": "+1/-1", "above_valence_band_eV": 0.08, "below_conduction_band_eV": 0.76}]}}, "DD-RSH-CAM": {"method": {"name": "DD-RSH-CAM supercell at one k-point, with the atoms relaxed from where r²SCAN+rVV10 left them after a search in PBEsol, and corrected for its size, with r²SCAN+rVV10's changes of energy in a larger supercell of 95 atoms at four k-points", "program": "Our DFT code, after the semilocal runs in VASP 6.6.1, with our own scripts for the search, the relaxations and the size correction", "known_error": "As it's run here, 20 levels of single acceptors were 0.53 eV from measured ones on average, or 122% of their mean depth, and mostly too deep. We count that as a miss. It gave no value for 4 more, which may be the harder ones. For impurities of all sorts it missed our pass mark in Ge, since it lacked over a fifth of the levels and it often mistook the change from one guest to another: 30 levels were 23% of the gap off on average, and mostly too high. The tests of the method as it's run here weren't blind: the calculation, and our rules for which values count, were refined after results on those cases had been seen, though nothing was fitted to them."}, "values": {"host_band_gap_eV": 0.75, "stable_charges": [0, -1], "transition_levels": [{"charges": "0/-1", "rests_on": "a hydrogen-like model with r²SCAN's band mass", "above_valence_band_eV": 0.0, "below_conduction_band_eV": 0.75, "kind": "shallow acceptor"}]}}}, "agreement": "The functionals r²SCAN+rVV10, HSE06 and DD-RSH-CAM agree that this defect can turn negative (an acceptor level), but not on whether it can also turn positive (a donor level): in r²SCAN+rVV10 and DD-RSH-CAM it is stable at a charge of 0 and −1; in HSE06 at +1 and −1. A level counts here however deep it is, and needn't dope the crystal. Further charges may be stable in HSE06. The one level that can be compared is (0/−1): r²SCAN+rVV10 and DD-RSH-CAM make it shallow by the same hydrogen-like model, and differ by under 1% of the gap. These results aren't independent: the hybrids start from r²SCAN+rVV10's structures and spins, or from each other's, and try no other charge, and r²SCAN+rVV10 takes HSE06's band edges.", "formation_energy_from_the_elements_in_mid_gap": {"about": "The guest comes from its element at 0 K, and any atom that it replaces returns to its own, so no compound limits their chemical potentials. The Fermi level is in the middle of HSE06's gap, and each method has its own lowest charge there. The elements have r²SCAN's structures and magnetic orders in each method, but for weak moments and moves worth under 0.05 eV, and any change that r²SCAN found in a larger supercell is added in each. Unless it's noted otherwise, the r²SCAN and rev-vdW-DF2 values are VASP's, shifted by our DFT code's difference from it on single points in r²SCAN. The HSE06 value comes from the same code and supercells as its levels, with no dispersion forces. The rev-vdW-DF2 value comes from single points in VASP on r²SCAN's structures and spins, at each charge within 0.5 eV of the lowest in r²SCAN. HSE06's and rev-vdW-DF2's formation energies haven't been checked against measurements.", "r²SCAN+rVV10": {"program": "VASP, shifted towards our DFT code", "charge": -1, "energy_eV": -3.03}, "HSE06": {"program": "our DFT code", "charge": -1, "energy_eV": -2.9, "by_charge_with_fermi_level_at_valence_band_top_eV": {"+1": -2.63, "−1": -2.48}}, "rev-vdW-DF2": {"program": "VASP, shifted towards our DFT code", "charge": -1, "energy_eV": -2.58}, "agreement": {"on_the_sign": "they agree", "spread_eV": 0.45, "spread_as_percent_of_the_mean_size": 16}}, "explaining_quantities": {"about": "These are for the first supercell, and the charges that came out stable, except those whose energy is only an estimate. Each functional relaxes from the last one's structure, and stops once it's predicted to gain under 8 meV more (16 in r²SCAN, after its first step), so distances may be a few hundredths of an Å off its own minimum, or still the last one's. One k-point can split bonds that should be equal, by as much as 6% for a soft centre in a narrow gap, and so a splitting of that size doesn't show a real distortion. A guest's move off its site may be false too. Orbitals are Kohn–Sham ones at the supercell's one k-point, which misses the band edges, and count from that functional's own valence-band top with no correction for the cell's charge, so they aren't transition levels. The nearest atoms needn't all be bonded.", "host_band_edges_on_r²SCAN+rVV10's_structure_with_the_mean_potentials_aligned": {"r²SCAN+rVV10": {"valence_band_top_eV": 0.0, "conduction_band_bottom_eV": 0.59}, "HSE06": {"valence_band_top_eV": -0.17, "conduction_band_bottom_eV": 0.64}}, "host_static_permittivity_in_r²SCAN_principal_values": [14.5, 81.7, 81.7], "r²SCAN+rVV10": {"moments_and_shares": "within VASP's atomic spheres", "nearest_atoms_of_the_replaced_atom_Å": {"Se": [2.84, 2.85, 2.86, 3.07, 3.07, 3.07]}, "by_charge": {"-1": {"no_atom_moved_in_this_functional": true, "nearest_atoms_Å": {"Se": [3.13, 3.13, 3.14, 3.23, 3.23, 3.24]}, "guest_off_its_site_Å": 0.18, "largest_move_of_a_host_atom_Å": 0.39, "the_cell's_moment_μB": 0, "highest_filled_orbital": {"eV": -0.27, "percent_on_the_guest": 1}, "lowest_empty_orbital": {"eV": 1.17, "percent_on_the_guest": 0}}}}, "HSE06": {"moments_and_shares": "Hirshfeld's and Voronoi's, in our DFT code", "nearest_atoms_of_the_replaced_atom_Å": {"Se": [2.84, 2.84, 2.85, 3.06, 3.06, 3.07]}, "by_charge": {"+1": {"nearest_atoms_Å": {"Se": [3.12, 3.12, 3.25, 3.28, 3.33, 3.34]}, "guest_off_its_site_Å": 0.41, "largest_move_of_a_host_atom_Å": 0.86, "the_cell's_moment_μB": 0, "highest_filled_orbital": {"eV": -0.26, "percent_on_the_guest": 1}, "lowest_empty_orbital": {"eV": 1.18, "percent_on_the_guest": 4}}, "-1": {"nearest_atoms_Å": {"Se": [3.13, 3.13, 3.13, 3.22, 3.23, 3.23]}, "guest_off_its_site_Å": 0.19, "largest_move_of_a_host_atom_Å": 0.41, "the_cell's_moment_μB": 0, "highest_filled_orbital": {"eV": -0.27, "percent_on_the_guest": 1}, "lowest_empty_orbital": {"eV": 1.46, "percent_on_the_guest": 0}}}}, "DD-RSH-CAM": {"moments_and_shares": "Hirshfeld's and Voronoi's, in our DFT code", "nearest_atoms_of_the_replaced_atom_Å": {"Se": [2.84, 2.84, 2.85, 3.07, 3.07, 3.07]}, "by_charge": {"-1": {"no_atom_moved_in_this_functional": true, "nearest_atoms_Å": {"Se": [3.12, 3.13, 3.13, 3.22, 3.23, 3.23]}, "guest_off_its_site_Å": 0.18, "largest_move_of_a_host_atom_Å": 0.39, "the_cell's_moment_μB": 0, "highest_filled_orbital": {"eV": -0.3, "percent_on_the_guest": 1}, "lowest_empty_orbital": {"eV": 1.36, "percent_on_the_guest": 0}}}}}, "structure": {"host": {"relaxed_in": "r²SCAN+rVV10", "relaxed_by": "our DFT code", "cell": {"a": 4.145, "c": 29.28}, "sites": [["Bi", "6c", 0, 0, 0.3994], ["Se", "3a", 0, 0, 0], ["Se", "6c", 0, 0, 0.2143]], "starting_structure": "a measured one from the Crystallography Open Database"}, "defect_in_r²SCAN+rVV10": {"supercell_vectors_Å": [[-10.362, 3.589, 0.0], [-4.145, -4.786, -9.76], [-6.217, -5.982, 9.76]], "the_16_nearest_atoms_from_the_guest_by_charge_Å": {"-1": [["Se", -2.38, -1.38, 1.5], ["Se", 2.4, -1.36, 1.48], ["Se", 0.02, 2.77, 1.47], ["Se", 2.11, 1.21, -2.11], ["Se", -2.14, 1.21, -2.1], ["Se", -0.03, -2.44, -2.13], ["Bi", 2.09, -3.58, -0.16], ["Bi", -4.16, -0.05, -0.15], ["Bi", -2.04, 3.64, -0.18], ["Bi", 2.06, 3.63, -0.17], ["Bi", -2.13, -3.6, -0.16], ["Bi", 4.2, -0.04, -0.16], ["Bi", -0.01, 2.39, -3.99], ["Bi", 2.06, -1.19, -4.02], ["Bi", -2.08, -1.19, -4.02], ["Se", 0.0, -2.39, 4.14]]}}}, "notes": {"on all the methods": ["Charges from +1 to −1 were calculated, in a supercell of 50 atoms whose images lie 11.0 Å apart. There, at one mean-value k-point, away from Γ, VASP relaxed 32 defect structures with PBEsol, and then, with r²SCAN+rVV10, the best at each charge that the defect held. A relaxation stops, often at its first step in the second functional, once it is predicted to gain under 4 meV more in the first or 8 meV in the second (16 after its first step), and that gain is counted. One that runs out of steps may have up to 50 meV left. The size correction (after Kumagai and Oba) uses a static permittivity of 15 to 82 by axis. Of the structures in PBEsol, 16 began from random distortions, at charges of +1 and −1, and ten of these came to no usable end. Where PBEsol left other forms near the best there, the lowest few were relaxed in r²SCAN+rVV10 too. That stage, with its finds carried to nearby charges, lowered the first supercell's own state by 0.42 eV at +1.", "Only the nearest neighbours are listed, so longer bonds may be left out.", "Every value leaves out spin–orbit coupling, which in r²SCAN+rVV10 narrows the host's gap by 0.55 eV (91%).", "The host was relaxed with its symmetry kept. On a coarser k-mesh that both codes took, VASP's gap with the supercell's PAW files differs from our DFT code's in HSE06 by +0.001 eV (+0.1%), and in DD-RSH-CAM by +0.022 eV (+3.0%).", "DD-RSH-CAM's share of exact exchange comes from the electronic permittivity in r²SCAN, and wasn't made self-consistent. Fitted to the screening in the random-phase approximation on r²SCAN's bands, its inverse range is 1.19 Å⁻¹.", "Spin–orbit coupling closes the host's gap in r²SCAN, or nearly does, and may invert its bands, so that gap's change may understate how far the edges move.", "The search can still miss a lower structure. In 91 settled defects of a random sample, twelve further random starting structures at each charge that they held lowered the least energy at some Fermi level by over 0.1 eV in 11, in r²SCAN's first supercell. The median of those falls was 0.4 eV (17% of the gap), and the largest 1.9 eV. Counting unstable charges too, 27 of 424 states fell by over 0.1 eV. This record's values include no such further random structures.", "At a charge of +1, the stage with random starts replaced the search's earlier state, for a gain of under 0.5 eV. That earlier state didn't go on to any larger supercell or hybrid, where it could be the lower. ", "To scale any error here, 0.1 eV is 12% of this crystal's gap in HSE06. The tests and other runs of ours that the methods' notes cite mostly used earlier builds of the programs."], "on r²SCAN+rVV10": ["Aligned by the mean electrostatic potential, HSE06's valence-band top lies 0.17 eV below r²SCAN+rVV10's, and its conduction-band bottom 0.05 eV above r²SCAN+rVV10's, whose gap is 0.59 eV with the supercell's settings. Unless it is said below, a deep level stays put while those edges move, so its depth changes by that edge's shift.", "With r²SCAN+rVV10, VASP also relaxed the states that are stable or nearly so in a larger supercell, of 95 atoms whose images lie 14.3 Å apart, and corrected them likewise. That changed their energies by +0.12 eV at +1 and +0.10 eV at −1. In that cell they and the perfect crystal were last relaxed with four k-points in place of one, which by itself changed their energies by up to 0.14 eV. The results include those changes, while the structures are the first cell's. Any other charge takes the change of the nearest one that was repeated. Counting from the valence-band top, the first cell alone gave (0/−1) shallow, under 0.01 eV from the valence-band top by a hydrogen-like model.", "The level (0/−1) is shallow: no deeper state of its hole was found by a search that began in PBEsol, and a hydrogen-like model with a calculated band mass of 0.32 free-electron masses binds it by under 0.01 eV. No positive state was found to be stable in the gap (though the crossing (+1/−1) lies only 0.04 eV inside the valence band).", "At a charge of −1, it has 6 Se at 3.13 to 3.24 Å, where Bi had 6 Se at 2.85 to 3.08 Å.", "At a charge of +1 it or the atoms near it can rearrange, but the best such structure that was found misses being stable by 0.07 eV where it comes nearest: it has 6 Se at 3.13 to 3.35 Å, where Bi had 6 Se at 2.85 to 3.08 Å, and lies 0.4 Å off the site, and one Se atom has moved 0.9 Å away from the defect's site, and two Se have formed a bond of 2.39 Å.", "The chemical potentials rest on energies at 0 K in r²SCAN+rVV10, by our DFT code, of the elements, the host and any competing phases, each relaxed within its symmetry and searched for lower magnetic states in small cells. Those phases were picked from lists of known and predicted crystals by earlier calculations and learned potentials' estimates, so one may have been missed. Unmeasured cells that seem to be only the host with a little of the guest weren't counted.", "The potentials depend on a compound of which our lists have no measured structure. If it isn't really so stable, the defect would usually cost less."], "on HSE06": ["Our DFT code then relaxed the perfect cell and three of the defect's structures in HSE06, on the same lattice but without dispersion forces. The perfect cell's atoms moved by up to 0.03 Å, which gained 0.04 eV, and the defect's structures were given the same moves beforehand. The valence-band top and the gap of 0.84 eV are HSE06's by our DFT code for the crystal's own cell, whose atoms were relaxed likewise, but on a k-mesh and with its symmetry kept. That widened the gap by 0.03 eV.", "At each structure's end our DFT code searched for a lower electronic state, with the net spin free. The atoms were held in that search, so it can miss a state that is lower only once they have moved. For the states that count it found none more than 0.03 eV lower.", "With r²SCAN+rVV10, VASP also relaxed the states that are stable or nearly so in a larger supercell, of 95 atoms whose images lie 14.3 Å apart, and corrected them likewise. That changed their energies by +0.12 eV at +1 and +0.10 eV at −1. In that cell they and the perfect crystal were last relaxed with four k-points in place of one, which by itself changed their energies by up to 0.14 eV. HSE06 wasn't run in that cell, and its energies at those charges are given the same changes. Any other charge takes the change of the nearest one that was repeated.", "As the Fermi level rises through the gap, the defect's charge goes from +1 to −1. (+1/−1) lies 0.08 eV above the valence-band top and 0.76 eV below the conduction-band bottom. It takes more than one electron at once, but there the charge 0 lies 0.07 eV higher by a hydrogen-like estimate, so near that a negative U isn't shown.", "Counting from the valence-band top, the study from r²SCAN+rVV10's energies, in HSE06's gap of 0.81 eV on r²SCAN's structure, has (0/−1) shallow, under 0.01 eV from the valence-band top by a hydrogen-like model.", "At a charge of −1, it has 6 Se at 3.13 to 3.23 Å, where Bi had 6 Se at 2.84 to 3.07 Å. At a charge of +1, it has 6 Se at 3.12 to 3.34 Å, where Bi had 6 Se at 2.84 to 3.07 Å, and lies 0.4 Å off the site, and one Se atom has moved 0.9 Å away from the defect's site, and two Se have formed a bond of 2.34 Å.", "In HSE06 some of the charge is in a band at a charge of 0, so that state is left out.", "The defect's own relaxation in HSE06 gained 0.05 eV at +1 and 0.01 eV at −1.", "A charge of 0 came out stable in r²SCAN, and here its energy is only an estimate, so the level that skips it may be false.", "The level (+1/−1) lies so near the valence-band top that the charge +1 may not be stable.", "This Ba has no valence electron left to give once the defect's charge is −1, so at +1 the further holes are on the host's atoms."], "on DD-RSH-CAM": ["Our DFT code then relaxed the perfect cell and three of the defect's structures in DD-RSH-CAM, on the same lattice but without dispersion forces. The perfect cell's atoms moved by up to 0.01 Å, which gained 0.01 eV, and the defect's structures were given the same moves beforehand. The valence-band top and the gap of 0.75 eV are DD-RSH-CAM's by our DFT code for the crystal's own cell, whose atoms were relaxed likewise, but on a k-mesh and with its symmetry kept. That widened the gap by 0.02 eV. DD-RSH-CAM's share of exact exchange falls from 100% at short range to 6% at long range, which is the inverse of the crystal's electronic permittivity, and is half way between at 0.4 Å.", "At each structure's end our DFT code searched for a lower electronic state, with the net spin free. The atoms were held in that search, so it can miss a state that is lower only once they have moved. For the states that count it found none more than 0.03 eV lower.", "With r²SCAN+rVV10, VASP also relaxed the states that are stable or nearly so in a larger supercell, of 95 atoms whose images lie 14.3 Å apart, and corrected them likewise. That changed their energies by +0.12 eV at +1 and +0.10 eV at −1. In that cell they and the perfect crystal were last relaxed with four k-points in place of one, which by itself changed their energies by up to 0.14 eV. DD-RSH-CAM wasn't run in that cell, and its energies at those charges are given the same changes. Any other charge takes the change of the nearest one that was repeated.", "As the Fermi level rises through the gap, the defect's charge goes from 0 to −1. (0/−1) is shallow: no deeper state of its hole was found, and a hydrogen-like model with a calculated band mass of 0.32 free-electron masses binds it by under 0.01 eV. No positive state was found to be stable in the gap (though +1 misses by only 0.01 eV).", "Counting from the valence-band top, the study from r²SCAN+rVV10's energies, in HSE06's gap of 0.8 eV, has (0/−1) shallow, under 0.01 eV from the valence-band top by a hydrogen-like model.", "At a charge of −1, it has 6 Se at 3.12 to 3.23 Å, where Bi had 6 Se at 2.85 to 3.08 Å.", "At a charge of +1 it can rearrange, but the best such structure that was found misses being stable by 0.01 eV where it comes nearest: it has 6 Se at 3.12 to 3.33 Å, where Bi had 6 Se at 2.85 to 3.08 Å, and lies 0.4 Å off the site, and one Se atom has moved 0.9 Å away from the defect's site, and two Se have formed a bond of 2.35 Å.", "In DD-RSH-CAM some of the charge is in a band at a charge of 0, so that state is left out.", "The defect's own relaxation in DD-RSH-CAM gained 0.03 eV at +1 and 0.00 eV at −1.", "These further numbers aren't settled. A state at a charge of 0 isn't counted, since some of the charge is in a band. If it is counted, then by DD-RSH-CAM's own states, at +1, 0 and −1, (0/−1) lies 0.16 eV inside the valence band. The energy of so spread a hole depends on the cell. At its one k-point, the perfect crystal's highest filled level lies 0.35 eV below the valence-band top, and the hole gains up to 0.11 eV by exchange with itself.", "A shallow level's depth isn't the hybrid's own, since the model takes the mass and permittivity that the study in r²SCAN used."]}, "run_times": ["HSE06 single point, with a search for lower states, in our DFT code (50 atoms): 181 s on 8 vCPUs (AMD EPYC).", "HSE06 relaxation, with a search for lower states, in our DFT code, 4 runs (50 atoms): 203 to 719 s each on 8 vCPUs (AMD EPYC, Intel Xeon).", "HSE06 band edges of the host in our DFT code (5 atoms): 5 s on 16 vCPUs (AMD EPYC).", "HSE06 relaxation of the host's own cell in our DFT code (5 atoms): 45 s on 8 vCPUs (Intel Xeon).", "HSE06 band edges of the host in our DFT code (5 atoms): 14 s on 8 vCPUs (AMD EPYC).", "DD-RSH-CAM single point, with a search for lower states, in our DFT code (50 atoms): 342 s on 8 vCPUs (AMD EPYC).", "DD-RSH-CAM relaxation, with a search for lower states, in our DFT code, 4 runs (50 atoms): 187 to 1,078 s each on 8 vCPUs (AMD EPYC, Intel Xeon).", "DD-RSH-CAM band edges of the host in our DFT code, 2 runs (5 atoms): 8 to 17 s each on 16 vCPUs (AMD EPYC, Intel Xeon).", "DD-RSH-CAM relaxation of the host's own cell in our DFT code (5 atoms): 32 s on 8 vCPUs (AMD EPYC).", "HSE06 single point of a reference in our DFT code, 2 runs (1 to 2 atoms): 9 to 16 s each on 8 vCPUs (AMD EPYC).", "r²SCAN+rVV10 single point, with a search for lower states, in our DFT code, 2 runs (50 atoms): 54 to 154 s each on 8 vCPUs (AMD EPYC, Intel Xeon).", "r²SCAN+rVV10 single point of a reference in our DFT code, 2 runs (1 to 2 atoms): 5 to 14 s each on 8 vCPUs (Intel Xeon)."]}